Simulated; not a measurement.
{"guest": "Mo", "face": "NiSi(111)", "about": "Mo in place of Si, from the face inwards. That bears on whether it gathers at the face of a growing film of NiSi, or is buried in it. The face was cut from the crystal with a = 5.16, b = 3.36, c = 5.60 Å, with Ni and Si outermost.", "method": "Plane-wave PAW DFT in VASP 6.6.1, with its usual datasets at 450 eV. rev-vdW-DF2 made the structures, from the proposals of the learned potential PET-MAD. RPBE, BEEF-vdW and r²SCAN+rVV10 are single points on those, with all lengths scaled to each one's own lattice. The face is an ideal one, in a small cell with no other defect, and energies are electronic unless they say otherwise. The slab is Ni36Si40, 10.7 Å thick with its lowest 26 atoms held, in a cell of 0.77 nm² by 24.3 Å. Its k-mesh is 2×3 shifted for structures and 4×5 shifted for energies, which are extrapolated from a Gaussian smearing of 0.2 eV, and have a dipole correction. The slab's runs have no spin, and each state was tested for a magnet from one start in rev-vdW-DF2. As the clean slab relaxed, an atom moved by 0.33 Å from the ideal cut. Against rev-vdW-DF2's, lengths are +1.0% in RPBE, +0.5% in BEEF-vdW, -0.8% in r²SCAN+rVV10. The guest is counted from solid Mo, and the atom that it replaces from solid Si, which needn't be in equilibrium with this compound.", "search": "One Si atom was replaced in each of 4 of its planes. At each site, PET-MAD relaxed 32 starts up to 1.5 Å off the site, and DFT the lowest one or two that stayed within 2.4 Å of it and left the other atoms on theirs. Any structure in which whole planes of the film had slid was set aside, even if lower, since these values are for the unfaulted film. The guest may be lower between the atoms, on top of the face, or where a neighbour has filled the site, none of which is sought here, and nor is any barrier.", "known_errors": ["Our check against measurements, mostly quoted ones, had only lone atoms in pure metals, with no halogen and only two on a lattice site. It added the interstitials' zero-point energies. For the deepest H's energy against the enthalpy of solution in the bulk, in 14 cases (H), rev-vdW-DF2 was off by a mean 0.11 eV (24% of their mean size), and by 21% in the changes between them, which met our mark. The first figure is 42% in RPBE, 52% in BEEF-vdW and 23% in r²SCAN+rVV10. For the face's state against the deepest, beside the enthalpy of segregation, in 15 cases (C, S, Si and H), rev-vdW-DF2 was off by a mean 0.29 eV (23% of their mean size), and by 56% in the changes between them, which missed our mark. The first figure is 25% in RPBE, 25% in BEEF-vdW and 30% in r²SCAN+rVV10. Those on a lattice site were off by 0.70 eV (50%) and 0.75 eV (79%), against measurements that we had marked beforehand as weak.", "In random samples, the differences between a case's states and tops moved by a mean 0.01 eV (1% of their mean size) and at most 0.10 eV, in 174 cases, with two more k-points each way in rev-vdW-DF2. Lone atoms' formation energies then moved by a mean 0.01 eV (1% of their mean size) and at most 0.14 eV, in 171 cases. The Bader charges' grid wasn't tested.", "Our DFT code, a second code with its own datasets, differed on the energies between states and tops by a mean 0.02 eV (1% of their mean size) and at most 0.14 eV, in 122 cases, and in r²SCAN+rVV10 by a mean 0.02 eV (1% of their mean size) and at most 0.15 eV, in 122 cases. It didn't repeat the formation energies.", "On lattice sites, a larger slab moved those differences in rev-vdW-DF2 by a mean 0.11 eV (13% of their mean size) and at most 0.53 eV, in 18 cases, and the formation energies by a mean 0.09 eV (5% of their mean size) and at most 0.59 eV, in 20 cases.", "Between the atoms, a larger slab moved those differences in rev-vdW-DF2 by a mean 0.08 eV (4% of their mean size) and at most 0.37 eV, in 9 cases, and the formation energies by a mean 0.05 eV (4% of their mean size) and at most 0.20 eV, in 9 cases.", "With three times the starts, on the same potential, 1 of 119 states and 1 of 15 tops were new or over 0.05 eV lower."], "sites": [{"site_under_the_outermost_atoms_Å": 0.0, "the_guest_lies": "in the site", "formation_energy_eV": {"rev-vdW-DF2": 2.33, "RPBE": 2.06, "BEEF-vdW": 2.01, "r²SCAN+rVV10": 2.32, "range": "0.32 eV, 15% of their mean size", "signs": "agree"}, "energy_over_that_at_4.9_Å_eV": {"rev-vdW-DF2": -0.34, "RPBE": -0.46, "BEEF-vdW": -0.46, "r²SCAN+rVV10": -0.47, "range": "0.13 eV, 30% of their mean size", "signs": "agree"}, "in_rev-vdW-DF2": {"move_off_the_site_Å": 0.6, "height_over_the_clean_face's_outermost_atoms_Å": -0.15, "nearest_neighbours_Å": {"Ni": [2.37, 2.63, 2.64, 2.76], "Si": [2.5, 2.51, 2.62]}, "bader_charge_e": 0.45, "largest_move_of_a_film_atom_Å": 1.0, "it_and_its_neighbours_Å": "Mo 0.00 0.00 -0.15; Ni 0.11 1.43 -2.04; Si -1.04 -2.27 -0.34; Si -1.81 1.73 -0.28; Si -1.43 -0.30 -2.32; Ni 2.25 0.05 -1.52; Ni -2.59 -0.49 -0.33; Ni 1.21 -2.43 -0.64"}}, {"site_under_the_outermost_atoms_Å": 0.3, "the_guest_lies": "beside or over the vacancy, rather than in it", "formation_energy_eV": {"rev-vdW-DF2": 2.15, "RPBE": 1.95, "BEEF-vdW": 1.93, "r²SCAN+rVV10": 2.13, "range": "0.22 eV, 11% of their mean size", "signs": "agree"}, "energy_over_that_at_4.9_Å_eV": {"rev-vdW-DF2": -0.52, "RPBE": -0.58, "BEEF-vdW": -0.53, "r²SCAN+rVV10": -0.66, "range": "0.14 eV, 24% of their mean size", "signs": "agree"}, "in_rev-vdW-DF2": {"move_off_the_site_Å": 0.92, "height_over_the_clean_face's_outermost_atoms_Å": -0.12, "nearest_neighbours_Å": {"Ni": [2.35, 2.53, 2.82], "Si": [2.51, 2.54]}, "bader_charge_e": 0.51, "largest_move_of_a_film_atom_Å": 0.34, "it_and_its_neighbours_Å": "Mo 0.00 0.00 -0.12; Ni -1.10 -0.95 -1.98; Si -2.50 0.21 -0.25; Ni 2.00 1.53 -0.29; Si -0.43 -2.50 0.06; Ni 0.00 1.37 -2.59"}}, {"site_under_the_outermost_atoms_Å": 2.5, "the_guest_lies": "in the site", "formation_energy_eV": {"rev-vdW-DF2": 2.23, "RPBE": 1.89, "BEEF-vdW": 1.87, "r²SCAN+rVV10": 2.22, "range": "0.36 eV, 18% of their mean size", "signs": "agree"}, "energy_over_that_at_4.9_Å_eV": {"rev-vdW-DF2": -0.45, "RPBE": -0.63, "BEEF-vdW": -0.59, "r²SCAN+rVV10": -0.58, "range": "0.18 eV, 32% of their mean size", "signs": "agree"}, "in_rev-vdW-DF2": {"move_off_the_site_Å": 0.8, "height_over_the_clean_face's_outermost_atoms_Å": -1.8, "nearest_neighbours_Å": {"Ni": [2.38, 2.51, 2.55, 2.74, 2.84], "Si": [2.56, 2.58, 2.62, 2.7]}, "bader_charge_e": 0.55, "largest_move_of_a_film_atom_Å": 0.83, "it_and_its_neighbours_Å": "Mo 0.00 0.00 -1.80; Ni 0.02 1.15 0.29; Ni -2.25 0.61 -2.73; Ni 1.03 -1.90 -3.14; Si -1.31 -1.58 -3.33; Si 1.34 -1.98 -0.82; Si -2.12 0.18 -0.26; Si 2.11 0.24 -0.13; Ni 1.79 0.53 -3.81; Ni 1.85 2.12 -1.43"}}, {"site_under_the_outermost_atoms_Å": 4.9, "the_guest_lies": "in the site", "formation_energy_eV": {"rev-vdW-DF2": 2.67, "RPBE": 2.53, "BEEF-vdW": 2.46, "r²SCAN+rVV10": 2.79, "range": "0.33 eV, 13% of their mean size", "signs": "agree"}, "in_rev-vdW-DF2": {"move_off_the_site_Å": 0.49, "height_over_the_clean_face's_outermost_atoms_Å": -4.5, "nearest_neighbours_Å": {"Ni": [2.44, 2.45, 2.46, 2.64, 2.64, 2.7, 2.95], "Si": [2.59, 2.79, 2.82, 2.91]}, "bader_charge_e": 0.64, "largest_move_of_a_film_atom_Å": 0.61, "it_and_its_neighbours_Å": "Mo 0.00 0.00 -4.50; Ni -0.06 -0.03 -2.06; Ni -2.33 -0.09 -5.25; Ni 1.91 1.52 -4.24; Si 0.76 -2.05 -3.12; Ni 1.83 -0.03 -6.40; Ni -0.44 1.28 -6.77; Ni 0.92 -2.35 -5.45; Si 0.09 2.18 -2.76; Si -1.35 -2.17 -5.70; Si -2.23 -0.76 -2.81; Ni -2.14 1.48 -3.10"}}], "doubts": ["Some of these results are doubtful; see the notes after them."], "notes_on_the_results": {"doubts": ["The state at 0.0 Å may be a magnet, as its test with spin gave no usable energy.", "The state at 0.0 Å has a whole plane of the film shifted sideways by 0.3 Å, so its energy may depend on the slab's size.", "The state at 0.0 Å isn't the lowest that was found. A structure with one of the film's atoms moved by over 1.5 Å lies 0.03 eV lower, in rev-vdW-DF2 on the structures' mesh, and such structures weren't sought for themselves.", "The state at 2.5 Å has a whole plane of the film shifted sideways by 0.3 Å, so its energy may depend on the slab's size."]}, "run_times": ["rev-vdW-DF2 single points on a crystal at several volumes in VASP, 3 runs (1 to 8 atoms): 353 to 1,259 s each on 16 vCPUs (AMD EPYC).", "RPBE single points on a crystal at several volumes in VASP, 3 runs (1 to 8 atoms): 23 to 200 s each on 16 vCPUs (AMD EPYC).", "BEEF-vdW single points on a crystal at several volumes in VASP, 3 runs (1 to 8 atoms): 395 to 592 s each on 16 vCPUs (AMD EPYC).", "r²SCAN+rVV10 single points on a crystal at several volumes in VASP, 3 runs (1 to 8 atoms): 94 to 719 s each on 16 vCPUs (AMD EPYC).", "a search with the learned potential PET-MAD, 5 runs (76 atoms): 60 to 111 s each on 16 vCPUs (AMD EPYC).", "rev-vdW-DF2 relaxation of a slab in VASP, with the learned potential PET-MAD choosing the steps, 9 runs (76 atoms): 452 to 1,032 s each on 16 vCPUs (AMD EPYC, Intel Xeon).", "rev-vdW-DF2 single point on a slab in VASP, with Bader's charges by critic2, 5 runs (76 atoms): 515 to 939 s each on 16 vCPUs (AMD EPYC, Intel Xeon).", "RPBE, BEEF-vdW and r²SCAN+rVV10 single points on a slab in VASP, 5 runs (76 atoms): 3,428 to 5,855 s each on 16 vCPUs (AMD EPYC, Intel Xeon).", "rev-vdW-DF2 test for spin in VASP, 5 runs (76 atoms): 1,806 to 7,386 s each on 16 vCPUs (AMD EPYC, Intel Xeon)."]}